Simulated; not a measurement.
{"formula": "LiTbSe2", "space_group": "R-3m", "property": "elastic stiffness", "method": {"name": "r²SCAN, from the stresses under strains of about 1% with the atoms relaxed, at 0 K", "program": "our DFT code", "known_error": "In our tests of r²SCAN on semiconductors and insulators without moments, the bulk modulus was typically 6% from the measured one (167 crystals), and the shear modulus 4%, mostly too high (57)."}, "notes": ["The constants are the independent ones, in Voigt's notation, with x along a and y in the plane of a and b.", "The first three moduli are a polycrystal's, as Hill's means of Reuss's and Voigt's bounds, and they give the sound speeds and the Debye temperature. The hydrostatic bulk modulus is a single crystal's, in the limit of zero pressure. The minimum conductivity is Cahill's estimate of what vibrations alone would carry in the same solid fully disordered, at high temperature, and isn't the crystal's.", "An elastically stable crystal can still have unstable vibrations.", "With 4f held in the core, any softening from those electrons' order or their response to a strain is left out. In our tests on 19 such crystals of trivalent lanthanides, eight of them elements, the bulk modulus was typically 4% from the measured one.", "The remaining notes are on the crystal's structure and ground state.", "Tb is calculated as trivalent, with its 4f electrons held in the core, so their moment and levels are left out. Its PAW file is pslibrary's, regenerated with an added f projector that was set by agreement with VASP.", "The gap in r²SCAN is typically 20 to 30% too narrow, by our tests."], "caution": "The crystal's structure or ground state is in some doubt; see the notes after the results.", "values": {"bulk_modulus_GPa": 44.2, "shear_modulus_GPa": 26.6, "young_modulus_GPa": 66.5, "poisson_ratio": 0.25, "elastically_stable": true, "elastic_constants_GPa": {"C11": 100, "C12": 27.5, "C13": 20.4, "C33": 68.4, "C44": 18.6, "C14": -3.5}, "density_g_per_cm3": 5.76, "hydrostatic_bulk_modulus_GPa": 43.3, "bulk_modulus_bounds_GPa": [43.3, 45.1], "shear_modulus_bounds_GPa": [25.1, 28.1], "universal_anisotropy_index": 0.63, "bulk_over_shear_modulus": 1.66, "young_moduli_along_x_y_z_GPa": [88.5, 88.5, 61.9], "linear_compressibilities_along_x_y_z_per_TPa": [6.06, 6.06, 11.0], "longitudinal_sound_speed_km_per_s": 3.72, "transverse_sound_speed_km_per_s": 2.15, "mean_sound_speed_km_per_s": 2.39, "debye_temperature_K": 249, "minimum_lattice_thermal_conductivity_W_per_m_K": 0.55}, "structure": {"cell": {"a": 4.074, "c": 19.484}, "sites": [["Li", "3a", 0, 0, 0], ["Tb", "3b", 0, 0, 0.5], ["Se", "6c", 0, 0, 0.2507]], "relaxed_in": "r²SCAN", "starting_structure": "a calculated one from the Materials Project"}, "ground_state": {"method": "r²SCAN", "program": "our DFT code", "energy_above_hull_meV_per_atom": 0, "magnetic_order_without_4f_moments": "none"}, "repeats": [{"of": "small strains", "report": ["VASP relaxed and strained the crystal again, in r²SCAN.", "Elastic constants in GPa (atoms relaxed under strains of about 1%, x along a and y in the plane of a and b): C₁₁ = 101, C₁₂ = 28.3, C₁₃ = 21.0, C₃₃ = 69.5, C₄₄ = 19.4, C₁₄ = −3.5.", "A polycrystal, by Hill's mean: bulk modulus 44.9 GPa, shear modulus 27.1 GPa, Young's modulus 67.6 GPa, Poisson's ratio 0.25.", "In our tests in r²SCAN, its moduli then differed from our DFT code's by 3 to 7%.", "The f projector that our DFT code uses for Tb was set by agreement with VASP, so the two codes aren't wholly independent here."], "run_times": {"this_calculation": ["The learned potential PET-OMat, finite-difference Hessian to precondition DFT's relaxation, 5 runs (4 atoms): 10 to 13 s each on 4 vCPUs (Intel Xeon), summing to 58 s."]}}], "notes_on_the_results": {"notes": ["The remaining notes are on the crystal's structure and ground state.", "Learned potentials relaxed some other structures of this formula and put them higher, and DFT didn't calculate them, so one may still be lower."]}, "run_times": {"this_property": ["Our DFT code, r²SCAN relaxation in a fixed cell for the elastic constants, 5 runs (4 atoms, 196 k-points): from 6 s (1 step) to 9 s (3 steps) on 4 vCPUs, summing to 36 s."]}}